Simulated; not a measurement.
{"formula": "TaCoGa", "space_group": "P-62m", "property": "plasma frequency and Fermi velocity", "method": {"name": "r²SCAN", "program": "The DFT code and BoltzTraP2 26.3.1", "known_error": "In our tests on 28 metals, its plasma frequencies missed the measured ones by 13% in the median and were mostly too high, most of all in the magnets Fe and FeSn, at 1.7 and 2.6 times the measured."}, "notes": ["BoltzTraP2 interpolated the bands from 384 irreducible k-points. The sums over the Fermi surface are at 300 K, without spin–orbit coupling. The plasma frequency is Drude's, unscreened. All electrons are taken to have one mean free path λ, which isn't calculated. Correlations that make electrons heavier are left out.", "These are the figures of the magnetic order that is given, and can change much with that order.", "The remaining notes are on the crystal's structure and ground state.", "r²SCAN puts the magnetic metals Cr, Fe and Co too low in energy beside many of their compounds, so one that has been made can seem unstable, most of all where that element is among its competing phases.", "r²SCAN can give a metal moments that are too large, or that the real one lacks, and can choose the wrong order."], "caution": "Some of these results are doubtful; see the notes after them.", "values": {"plasma_frequency_eV": 0.69, "rms_fermi_velocity_1e5_m_per_s": 2.07, "resistivity_times_mean_free_path_1e-16_ohm_m2": 250, "lowest_plasma_frequency_eV": 0.67, "highest_plasma_frequency_eV": 0.72, "resistivity_times_mean_free_path_along_best_axis_1e-16_ohm_m2": 238, "resistivity_times_mean_free_path_along_worst_axis_1e-16_ohm_m2": 257, "spin_polarisation_of_current_percent": 90}, "structure": {"cell": {"a": 6.917, "c": 3.039}, "sites": [["Ta", "3f", 0.3852, 0, 0], ["Co", "1a", 0, 0, 0], ["Co", "2d", "1/3", "2/3", 0.5], ["Ga", "3g", 0.724, 0, 0.5]], "relaxed_in": "r²SCAN", "starting_structure": "a calculated one from the Alexandria database"}, "ground_state": {"method": "r²SCAN", "program": "dft", "energy_above_hull_meV_per_atom": 54, "magnetic_order": "ferromagnetic"}, "notes_on_the_results": {"notes": ["The plasma frequency is 0.67 eV in the ab plane and 0.72 along c, with a root mean square of 0.69.", "The resistivity times λ is 257 × 10⁻¹⁶ Ω m² in the ab plane and 238 along c, with a harmonic mean of 250.", "The mean plasma frequency is 0.67 eV for the majority spin and 0.16 eV for the minority spin, which add in squares. In these sums the two spins have 0.04 and 0.02 states per eV and atom, with root-mean-square velocities of 2.53 and 0.78 × 10⁵ m/s. With one relaxation time, the current's spin polarisation is 90%, in favour of the majority spin.", "In this method it has few carriers, whose number rests on a slight overlap of the bands, so these figures are only rough.", "The remaining notes are on the crystal's structure and ground state.", "Spin–orbit coupling takes the ground state's density of states at the Fermi level from 0.07 to 0.10 per eV per atom."]}, "run_times": {"this_property": ["r²SCAN single point with band energies, 5 runs (9 atoms, 784 k-points, spin-polarised): from 17 s (bands at 64 k-points) to 39 s (bands at 384 k-points) on 16 vCPUs (AMD EPYC), summing to 2.5 min.", "BoltzTraP2, band interpolation and Boltzmann transport, 3 runs (9 atoms): from 5 s (10 bands, 384 irreducible k-points) to 7 s (9 bands, 64 irreducible k-points) on 4 vCPUs (Intel Xeon), summing to 18 s.", "Together these used 41 vCPU-minutes."]}}